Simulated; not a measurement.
{"formula": "C16H22N2O20P4Zn3", "space_group": "P-1", "property": "effective masses", "method": {"name": "r²SCAN+rVV10 without spin–orbit coupling or phonons, as the bare bands' conductivity masses, averaged over each edge's carriers at 300 K", "program": "The DFT code and BoltzTraP2 26.3.1"}, "notes": ["A carrier's mass is the harmonic mean over directions.", "The distance to the next band is the least at one k-point, among the states within 0.1 eV of the edge.", "A density-of-states mass gives the effective density of states at 300 K, and can lie under the conductivity mass where a band isn't parabolic.", "Values are capped at 50 mₑ. A heavier mass is only rough, and the interpolation's noise can make it far too light.", "Coordinates of k are in the reciprocal axes of the conventional cell.", "The remaining notes are on the crystal's structure and ground state.", "The gap in r²SCAN+rVV10 is typically 20 to 30% too narrow, by our tests."], "caution": "Some of these results are doubtful; see the notes after them.", "structure": {"cell": {"a": 8.847, "b": 8.827, "c": 9.863, "alpha": 101.36, "beta": 109.01, "gamma": 109.37}, "sites": [["N", "2i", 0.4509, 0.6765, 0.0027], ["H", "2i", 0.0153, 0.6609, 0.072], ["H", "2i", 0.0467, 0.5349, 0.6328], ["H", "2i", 0.0873, 0.8101, 0.8552], ["H", "2i", 0.0993, 0.8531, 0.515], ["H", "2i", 0.1143, 0.2956, 0.223], ["H", "2i", 0.1277, 0.5958, 0.2171], ["H", "2i", 0.2999, 0.5056, 0.0743], ["H", "2i", 0.3378, 0.7582, 0.6779], ["H", "2i", 0.4003, 0.156, 0.0733], ["H", "2i", 0.4402, 0.2829, 0.8947], ["H", "2i", 0.4859, 0.881, 0.3869], ["Zn", "1a", 0, 0, 0], ["Zn", "2i", 0.2589, 0.2418, 0.5279], ["C", "2i", 0.0233, 0.6386, 0.1786], ["C", "2i", 0.0834, 0.8096, 0.3029], ["C", "2i", 0.1482, 0.4975, 0.8465], ["C", "2i", 0.1634, 0.5739, 0.737], ["C", "2i", 0.2974, 0.5539, 0.9811], ["C", "2i", 0.3243, 0.699, 0.7623], ["C", "2i", 0.4264, 0.4865, 0.4235], ["C", "2i", 0.4692, 0.7494, 0.8985], ["P", "2i", 0.086, 0.1053, 0.7357], ["P", "2i", 0.2823, 0.9676, 0.3015], ["O", "2i", 0.0028, 0.0777, 0.3779], ["O", "2i", 0.0131, 0.2348, 0.1217], ["O", "2i", 0.129, 0.7835, 0.4462], ["O", "2i", 0.1501, 0.1172, 0.9012], ["O", "2i", 0.2305, 0.0255, 0.1676], ["O", "2i", 0.2432, 0.2212, 0.7135], ["O", "2i", 0.2696, 0.3954, 0.4017], ["O", "2i", 0.379, 0.1098, 0.4576], ["O", "2i", 0.4041, 0.8765, 0.2862], ["O", "2i", 0.4706, 0.5541, 0.3354]], "relaxed_in": "r²SCAN+rVV10", "starting_structure": "a measured one from the Crystallography Open Database"}, "values": {"electron_mass_mₑ": 22, "electron_masses_by_direction_mₑ": {"at 5° from [1−11]": 12, "at 11° from [111]": 25, "at 5° from [10−1]": "over 50"}, "electron_mass_within_layers_mₑ": 30, "electron_density_of_states_mass_mₑ": 10, "effective_density_of_conduction_states_at_300_K_per_cm3": 8.3e+20, "conduction_bottom_at": "zone-boundary point k = (0, 0.5, 0)", "distance_to_the_next_conduction_band_eV": 0.02, "hole_mass_mₑ": 16, "hole_masses_by_direction_mₑ": {"at 20° from [101]": 9.2, "at 16° from [10−1]": 15, "at 9° from the normal to the ac plane": "over 50"}, "hole_mass_within_layers_mₑ": 18, "hole_density_of_states_mass_mₑ": 11, "effective_density_of_valence_states_at_300_K_per_cm3": 8.9e+20, "valence_top_at": "zone-boundary point k = (0, 0.5, 0)", "distance_to_the_next_valence_band_eV": 0.0}, "ground_state": {"method": "r²SCAN+rVV10", "program": "dft", "energy_above_hull_meV_per_atom": 178, "magnetic_order": "none"}, "notes_on_the_results": {"notes": ["Electrons, whose edge lies at the zone-boundary point k = (0, 0.5, 0): 11.8 mₑ at 5° from [1−11], 25.3 at 11° from [111] and 81 at 5° from [10−1], with a harmonic mean of 22.0. Within the layers the mass runs from 24.6 mₑ at 5° from [111] to 38.1 at 3° from [11−1], with a harmonic mean of 29.9. Their density-of-states mass, with all bands and valleys, is 10.3 mₑ. At the edge's own wavevector, the next band lies 0.22 eV higher. Among the states within 0.1 eV of the edge, that vertical distance falls to about 0.02 eV.", "Holes, whose edge lies at the zone-boundary point k = (0, 0.5, 0): 9.25 mₑ at 20° from [101], 14.7 at 16° from [10−1] and 130 at 9° from the normal to the ac plane, with a harmonic mean of 16.3. Within the layers the mass runs from 14.0 mₑ at 2° from c to 25.1 at 25° from [110], with a harmonic mean of 18.0. Their density-of-states mass, with all bands and valleys, is 10.8 mₑ. At the edge's own wavevector, the next band lies 0.13 eV lower. Among the states within 0.1 eV of the edge, that vertical distance falls to zero."], "on_the_method": {"known_error": "We have no test on bands as narrow as its electrons' and holes', whose masses depend strongly on the functional, and whose real carriers often hop as small polarons."}}, "run_times": {"this_property": ["r²SCAN+rVV10 single point with band energies, 5 runs (67 atoms, 18 k-points): from 9 s (bands at 1 k-point) to 78 s (bands at 320 k-points) on 16 vCPUs (AMD EPYC), summing to 4.0 min.", "BoltzTraP2, band interpolation and Boltzmann transport (67 atoms, 7 bands, 312 irreducible k-points): 3 s on 4 vCPUs (AMD EPYC).", "Together these used 63 vCPU-minutes."]}}